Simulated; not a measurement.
{"formula": "Li3Ba2NbN4", "space_group": "C2/c", "property": "band gap under pressure", "method": {"name": "r²SCAN, from cells of slightly less and more volume with the shape and atoms relaxed, at 0 K", "program": "dft", "known_error": "In our tests of r²SCAN on nine mostly stiff crystals without moments, the gap's dE/d ln V was on average 1.0 eV from the measured one and its dE/dP 7 meV per GPa, though a soft crystal's error per GPa can be many times that."}, "notes": ["The remaining notes are on the crystal's structure and ground state.", "The gap in r²SCAN is typically 20 to 30% too narrow, by our tests."], "caution": "Some of these results are doubtful; see the notes after them.", "structure": {"cell": {"a": 11.245, "b": 5.653, "c": 11.049, "beta": 118.75}, "sites": [["Li", "4e", 0, 0.1145, 0.25], ["Li", "8f", 0.1777, 0.2077, 0.544], ["Ba", "8f", 0.1518, 0.2821, 0.1113], ["Nb", "4e", 0, 0.6357, 0.25], ["N", "8f", 0.0777, 0.1611, 0.6624], ["N", "8f", 0.1376, 0.4282, 0.3873]], "relaxed_in": "r²SCAN", "starting_structure": "a calculated one from the Materials Project"}, "values": {"gap_slope_with_pressure_meV_per_GPa": 26.9, "gap_slope_with_log_volume_eV": -1.78, "least_direct_gap_slope_with_log_volume_eV": -2.58, "hydrostatic_bulk_modulus_GPa": 66.2}, "ground_state": {"method": "r²SCAN", "program": "dft", "energy_above_hull_meV_per_atom": 4, "band_gap_eV": 2.82, "magnetic_order": "none"}, "notes_on_the_results": {"notes": ["With 2% less and more volume (steps of 0.02 in ln V), and the shape and atoms relaxed, the pressure changes by +1.35 and −1.30 GPa, which is a bulk modulus of 66.2 GPa. Each 1% of volume changes a by 0.19%, b by 0.48% and c by 0.32%, and the angles too.", "The r²SCAN gap changes by +38 meV when squeezed and by −33 meV when stretched, so dE/d ln V is −1.78 eV and dE/dP is 26.9 meV per GPa.", "The least direct gap changes by +55 meV when squeezed and by −48 meV when stretched, so its dE/d ln V is −2.58 eV and its dE/dP is 39.0 meV per GPa.", "Its elastic constants didn't settle whether the structure is mechanically stable, and these results are for it with its symmetry kept."]}, "run_times": {"this_property": ["r²SCAN relaxation in a fixed cell, 7 runs (20 atoms, 128 k-points): from 15 s (2 steps) to 27 s (6 steps) on 16 vCPUs (AMD EPYC), summing to 2.5 min.", "r²SCAN single point with band energies, 3 runs (20 atoms): from 8 s (32 k-points, bands at 45 k-points) to 12 s (30 k-points, bands at 44 k-points) on 16 vCPUs (AMD EPYC), summing to 28 s.", "Together these used 48 vCPU-minutes."]}}